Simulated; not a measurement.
{"formula": "BaAuF6", "space_group": "P-1", "property": "magnetic ordering temperature, exchange couplings and magnons", "method": {"name": "r²SCAN fit to collinear orders' energies, with a classical Monte Carlo", "program": "The DFT code and UppASD 6.0.2", "known_error": "On insulators in our tests, it came within a quarter of the measured ordering temperature for 8 of 17, and was mostly too high."}, "notes": ["The couplings are from the energies of collinear orders, with the relaxed crystal held. 17 runs were made, in cells of up to 32 atoms. The k-meshes have 20 to 40 points.", "The magnons are from linear spin-wave theory without anisotropy.", "The Curie–Weiss temperature is much rougher than an ordering temperature, and can have the wrong sign where couplings compete.", "A coupling's neighbours are the number of such pairs that an atom of its first site has, on average.", "With the same couplings, quantum spins S would have mean-field and Curie–Weiss temperatures (S + 1)/S times as large as these classical ones.", "The values leave out spin–orbit coupling.", "The remaining notes are on the crystal's structure and ground state.", "r²SCAN can choose the wrong magnetic order, or give one to a crystal that really has none."], "caution": "Some of these results are doubtful; see the notes after them.", "values": {"neel_temperature_K": 6.3, "mean_field_temperature_K": 19, "curie_weiss_temperature_K": -19, "model_keeps_the_order": true, "magnon_bandwidth_meV": 10, "fastest_magnon_speed_km_per_s": 10, "slowest_magnon_speed_km_per_s": 0.32, "mean_spins_with_what_they_induce_μB": {"Au": 1.0}, "chief_couplings": [{"pair": "Au–Au", "distance_Å": 5.04, "neighbours": 2, "spins": "parallel", "J_meV": 0.03}, {"pair": "Au–Au", "distance_Å": 5.12, "neighbours": 2, "spins": "opposed", "J_meV": 0.03}, {"pair": "Au–Au", "distance_Å": 6.42, "neighbours": 2, "spins": "opposed", "J_meV": -0.01}, {"pair": "Au–Au", "distance_Å": 6.8, "neighbours": 2, "spins": "opposed", "J_meV": -2.23}, {"pair": "Au–Au", "distance_Å": 7.39, "neighbours": 2, "spins": "opposed", "J_meV": -0.23}]}, "structure": {"cell": {"a": 4.681, "b": 5.037, "c": 5.121, "alpha": 95.88, "beta": 98.38, "gamma": 98.03}, "sites": [["Ba", "1a", 0, 0, 0], ["Au", "1h", 0.5, 0.5, 0.5], ["F", "2i", 0.1543, 0.56, 0.2688], ["F", "2i", 0.269, 0.1654, 0.5564], ["F", "2i", 0.4367, 0.7462, 0.851]], "relaxed_in": "r²SCAN", "starting_structure": "a calculated one from the Alexandria database"}, "ground_state": {"method": "r²SCAN", "program": "dft", "energy_above_hull_meV_per_atom": 22, "magnetic_order": "antiferromagnetic"}, "notes_on_the_results": {"notes": ["They are fitted to E = −Σ J e·e over pairs of unit vectors, so a positive J favours parallel spins. There are 7 couplings, out to 7.4 Å, which take in those of longer bonds. Of the couplings, 2 are too small to tell from none, and taken as none. The fit has no separate term for one bond within that reach, at 7.34 Å, so its coupling is either missing or taken in by others. The fit misses the energies by 0.01 meV per spin, where those energies span 5.0 meV per spin.", "All of one atom's couplings add up to: Au +4.95 meV. In such a sum each counts as positive where it favours this order. In the model, parallel spins lie 4.9 meV per spin above this order, with the structure held.", "In the model this order is stable against every small turn, so no spiral, canting or other order lies lower.", "In one direction its order has next to no stiffness, since its layers or chains are hardly coupled or since couplings cancel, and a lone layer or chain of such spins never quite orders. So the Monte Carlo's figure is only an estimate: the temperature at which the order spreads across the finite sample that was simulated, or across one of its layers. Whether and where the real crystal orders would depend on its anisotropy and on quantum fluctuations, which are left out.", "The remaining notes are on the crystal's structure and ground state.", "The crystal's relaxation began in space group R-3 with 8 atoms in the primitive cell, and didn't keep that symmetry.", "Without a U, the gap in r²SCAN of a compound with moments on an open d shell can be several times too narrow."]}, "run_times": {"this_property": ["r²SCAN single point, 17 runs (spin-polarised): from 5 s (16 atoms, 40 k-points) to 29 s (32 atoms, 24 k-points) on 16 vCPUs, summing to 4.2 min.", "UppASD, classical Heisenberg Monte Carlo temperature scan with the model's ground state and spin waves (2 spins and 10 couplings per cell, supercells of some thousands of spins): 22 s on 16 vCPUs (Intel Xeon).", "Together these used 74 vCPU-minutes."]}}